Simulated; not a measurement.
{"formula": "LaMnCuGe2", "space_group": "I-4m2", "property": "Bader charges", "method": {"name": "r²SCAN, with Bader's analysis of the density", "program": "our DFT code", "known_error": "In our tests on over 100 crystals, our DFT code's and VASP's mean charges of an element differed by 0.01 e in the median, and by about 0.3 e at most, in perchlorates, where our DFT code's match a calculation with all the electrons."}, "notes": ["A Bader charge is not an oxidation state: in a salt it's usually smaller, and in an alloy it also counts how the atoms share the space.", "Our own script averages the atoms' charges, and gives any maximum of the density on a bond between two like atoms of a non-metal or metalloid to those atoms.", "Electrons between the atoms, as in an electride, count as an atom's unless the density has a maximum there.", "The remaining notes are on the crystal's structure and ground state.", "r²SCAN can give a metal moments that are too large, or that the real one lacks, and can choose the wrong order."], "values": {"mean_charges_e": {"La": 1.5, "Mn": 0.52, "Cu": -0.2, "Ge": -0.91}, "mean_basin_volumes_Å3": {"La": 22.0, "Mn": 13.9, "Cu": 15.3, "Ge": 21.7}}, "structure": {"cell": {"a": 4.232, "c": 10.58}, "sites": [["La", "2a", 0, 0, 0], ["Mn", "2c", 0, 0.5, 0.25], ["Cu", "2d", 0, 0.5, 0.75], ["Ge", "4e", 0, 0, 0.378]], "relaxed_in": "r²SCAN", "starting_structure": "a calculated one from the Materials Project"}, "ground_state": {"method": "r²SCAN", "program": "our DFT code", "energy_above_hull_meV_per_atom": 20, "magnetic_order": "ferromagnetic"}, "run_times": {"this_property": ["Our DFT code, r²SCAN single point with Bader charges (5 atoms, 972 k-points, spin-polarised): 79 s on 4 vCPUs (AMD EPYC)."]}}